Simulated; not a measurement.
{"formula": "Ti3WN4", "space_group": "Pm-3m", "property": "vacancy", "of": {"defect": "W vacancy", "charge": 0}, "method": {"name": "r²SCAN supercell, relaxed in a fixed cell", "program": "dft", "known_error": "In 25 pure metals the vacancy's energy was 0.3 eV from the measured one on average and up to 1.1 eV off; no alloy or metallic compound was checked, and of magnetic compounds only two oxides, whose O vacancies were 0.3 and 0.9 eV too high."}, "notes": ["It is in a supercell of 72 atoms that repeats every 9.5 Å.", "The values leave out spin–orbit coupling."], "caution": "Some of these results are doubtful; see the notes after them.", "values": {"formation_energy_with_its_atom_put_in_its_element_eV": -2.24, "the_same_with_no_atom_moved_eV": -1.03, "element_as": "bcc W (space group Im-3m)", "change_of_net_moment_muB": 0.0}, "structure": {"cell": {"a": 4.253}, "sites": [["Ti", "3c", 0, 0.5, 0.5], ["W", "1a", 0, 0, 0], ["N", "1b", 0.5, 0.5, 0.5], ["N", "3d", 0.5, 0, 0]], "relaxed_in": "r²SCAN", "starting_structure": "an ordered model of a disordered alloy, made by putting other elements into a structure from the Materials Project or the Crystallography Open Database and relaxing it with the learned potential PET-OMat"}, "ground_state": {"method": "r²SCAN", "program": "dft", "energy_above_hull_meV_per_atom": 138, "magnetic_order": "none"}, "notes_on_the_results": {"notes": ["Another defect let the crystal relax to a form that is 10 meV per atom lower, so the crystal may be unstable, though in a metal so small a gain may come from the sampling of k-points.", "Since its energy is below zero, the perfect crystal would give up some W to the element.", "Relaxing moves the nearest atoms: 6 N by 0.07 Å outwards on average.", "The final run's finer k-points raised the vacancy's energy by 0.11 eV, which is included. The vacancy is set against the supercell relaxed without it, which lies 0.16 eV under the undistorted crystal. A learned potential (PET-OMat) finds the crystal itself ready to distort, as DFT does, so DFT started from the undistorted crystal. Other minima weren't looked for, and one may be lower."]}, "run_times": {"this_property": ["The learned potential PET-OMat, relaxations of a supercell with a vacancy (71 atoms, 1 defect position): 18 s on 16 vCPUs (AMD EPYC).", "r²SCAN relaxation in a fixed cell (71 atoms, 3×3×3 k-mesh, 10 steps): 26 s on 16 vCPUs (AMD EPYC).", "r²SCAN relaxation in a fixed cell (72 atoms, 3×3×3 k-mesh, 7 steps): 4 s on one H100 GPU.", "r²SCAN single point, 3 runs: from 19 s (8 atoms, 1,944 k-points) to 53 s (71 atoms, 6×6×6 k-mesh) on 16 vCPUs (AMD EPYC), summing to 94 s.", "r²SCAN single point, 2 runs: 16 s (8 atoms, 243 k-points) and 61 s (71 atoms, 3×3×3 k-mesh, spin-polarised) on 4 vCPUs (Intel Xeon).", "r²SCAN single point, 2 runs: 3 s (71 atoms, 3×3×3 k-mesh) and 4 s (72 atoms, 6×6×6 k-mesh) on one H100 GPU.", "Together these used 42 vCPU-minutes and 11 s of an H100.", "Its runs, timed or not, include those on the perfect crystal, but not any shared ones behind its element's energy."]}}